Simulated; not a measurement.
{"formula": "Mg3Si2O5(OH)4", "space_group": "P6_3cm", "property": "band gap under pressure", "method": {"name": "r²SCAN+rVV10, from cells of slightly less and more volume with the shape and atoms relaxed, at 0 K", "program": "dft", "known_error": "In our tests of r²SCAN on nine mostly stiff crystals without moments, the gap's dE/d ln V was on average 1.0 eV from the measured one and its dE/dP 7 meV per GPa, though a soft crystal's error per GPa can be many times that."}, "notes": ["Its molecules, chains or layers are only weakly bound to one another, so the modulus, and any slope per GPa, is rough.", "The remaining notes are on the crystal's structure and ground state.", "The gap in r²SCAN+rVV10 is typically 20 to 30% too narrow, by our tests."], "structure": {"cell": {"a": 5.302, "c": 14.436}, "sites": [["Mg", "6c", 0.3316, 0, 0], ["H", "2a", 0, 0, 0.1445], ["H", "6c", 0.3471, 0, 0.3665], ["Si", "4b", "1/3", "2/3", 0.1918], ["O", "2a", 0, 0, 0.0781], ["O", "4b", "1/3", "2/3", 0.0814], ["O", "6c", 0.3344, 0, 0.4329], ["O", "6c", 0.4889, 0, 0.2336]], "relaxed_in": "r²SCAN+rVV10", "starting_structure": "a measured one from the Crystallography Open Database"}, "values": {"gap_slope_with_pressure_meV_per_GPa": 20.1, "gap_slope_with_log_volume_eV": -1.35, "least_direct_gap_slope_with_log_volume_eV": -1.35, "hydrostatic_bulk_modulus_GPa": 67.2}, "ground_state": {"method": "r²SCAN+rVV10", "program": "dft", "energy_above_hull_meV_per_atom": 0, "band_gap_eV": 4.98, "magnetic_order": "none"}, "notes_on_the_results": {"notes": ["With 2% less and more volume (steps of 0.02 in ln V), and the shape and atoms relaxed, the pressure changes by +1.51 and −1.17 GPa, which is a bulk modulus of 67.2 GPa. Each 1% of volume changes a by 0.17% and c by 0.66%.", "The r²SCAN+rVV10 gap changes by +27 meV when squeezed and by −27 meV when stretched, so dE/d ln V is −1.35 eV and dE/dP is 20.1 meV per GPa.", "The gap stays direct, so the least direct gap has nearly the same slope."]}, "run_times": {"this_property": ["r²SCAN+rVV10 relaxation in a fixed cell, 7 runs (36 atoms, 147 k-points): from 15 s to 28 s (both of those: 5 steps) on 16 vCPUs (AMD EPYC), summing to 2.4 min.", "r²SCAN+rVV10 single point with band energies, 3 runs (36 atoms, 50 k-points, bands at 14 k-points): 9 to 10 s each on 16 vCPUs (AMD EPYC), summing to 28 s.", "Together these used 46 vCPU-minutes."]}}